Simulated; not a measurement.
{"formula": "Cs2KGaCl6", "space_group": "Fm-3m", "property": "effective masses", "method": {"name": "r²SCAN+rVV10 without spin–orbit coupling or phonons, as the bare bands' conductivity masses, averaged over each edge's carriers at 300 K", "program": "The DFT code and BoltzTraP2 26.3.1", "known_error": "We have no test on bands as narrow as its holes', whose masses depend strongly on the functional, and whose real carriers often hop as small polarons, while in our tests the electrons' masses of 12 semiconductors were 8% off HSE06's."}, "notes": ["The distance to the next band is the least at one k-point, among the states within 0.1 eV of the edge.", "Spin–orbit coupling splits a degenerate valence top, and in our tests on nine cubic crystals made the holes' density-of-states mass 1.8 times lighter.", "The remaining notes are on the crystal's structure and ground state.", "The gap of a halide in r²SCAN+rVV10 is typically 25 to 35% too narrow, by our tests."], "values": {"electron_mass_mₑ": 0.61, "electron_density_of_states_mass_mₑ": 0.58, "effective_density_of_conduction_states_at_300_K_per_cm3": 1.1e+19, "conduction_bottom_at": "Γ", "distance_to_the_next_conduction_band_eV": 2.34, "hole_mass_mₑ": 3.1, "hole_density_of_states_mass_mₑ": 10, "effective_density_of_valence_states_at_300_K_per_cm3": 8.4e+20, "valence_top_at": "Γ", "distance_to_the_next_valence_band_eV": 0.0}, "structure": {"cell": {"a": 10.598}, "sites": [["Cs", "8c", 0.25, 0.25, 0.25], ["K", "4a", 0, 0, 0], ["Ga", "4b", 0.5, 0.5, 0.5], ["Cl", "24e", 0.2767, 0, 0]], "relaxed_in": "r²SCAN+rVV10", "starting_structure": "a calculated one from the Alexandria database"}, "ground_state": {"method": "r²SCAN+rVV10", "program": "dft", "energy_above_hull_meV_per_atom": 16, "magnetic_order": "none"}, "notes_on_the_results": {"notes": ["Three bands meet at the valence top, to within 5 meV."]}, "run_times": {"this_property": ["r²SCAN+rVV10 single point with band energies, 2 runs (10 atoms, 3×3×3 k-mesh): 4 s (bands at 3 k-points) and 6 s (bands at 16 k-points) on 4 vCPUs (Intel Xeon).", "r²SCAN+rVV10 single point with band energies, 4 runs (10 atoms, 3×3×3 k-mesh): from 4 s (bands at 73 k-points) to 19 s (bands at 320 k-points) on 16 vCPUs (Intel Xeon), summing to 50 s.", "BoltzTraP2, band interpolation and Boltzmann transport (10 atoms, 7 bands, 148 irreducible k-points): 7 s on 4 vCPUs (Intel Xeon).", "Together these used 14 vCPU-minutes."]}}